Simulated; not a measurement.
{"formula": "Y4FeBi", "space_group": "C2/c", "property": "relaxed structure and formation energy", "method": {"name": "r²SCAN", "program": "our DFT code", "known_error": "On magnetic metals in our tests, it missed measured formation enthalpies by 0.08 eV per atom and volumes by 2% on average. Its competing phases and elements may have used any of our builds. Put on one zero, their energies agreed within 0.13 meV per atom in nine of ten, but about one magnetic run in fifty ended in another state."}, "notes": ["A learned potential took the relaxation's first steps, and DFT finished it. No distortion of lower symmetry was looked for, except any that an order of spins or orbitals brings, so the crystal may be unstable against one.", "The values with spin–orbit coupling rest on a further run, with no atom moved and the spins started along c. All the others leave it out. In our tests on six compounds, our DFT code and VASP differed by 0.01 eV per atom on average in the coupling's effect on the formation energy.", "The hull is built from a list of measured and predicted phases of these elements, in the same method. Most of those were relaxed by a learned potential and then loosely by DFT, which in a few left the potential's cell as it was.", "In our tests the cohesive energies of 22 transition metals missed by 0.4 eV per atom on average, and a compound carries its elements' errors in proportion.", "Without spin–orbit coupling, which lowers free atoms of Tl, Pb, Bi and Po, the cohesive energy is too high.", "The states at the Fermi level are averaged over about 0.1 eV.", "A label such as Y1 counts that element's sites, in the structure's order.", "Our list of phases has no other structure of this formula, so none was compared.", "r²SCAN puts the magnetic metals Cr, Fe and Co too low in energy beside many of their compounds, so one that has been made can seem unstable, most of all where that element is among its competing phases. In our tests, the formation energies of CoSb, Co₂P, Zr₂Co, HfCo₂, FeGe, FeSi and Cr₃Si lay about 0.1 to 0.2 eV per atom above measured ones, but those of Pt's alloys with Cr or Fe (CrPt₃, FePt, FePt₃ and Fe₃Pt) lay about as far below.", "r²SCAN can give a metal moments that are too large, or that the real one lacks, and can choose the wrong order."], "values": {"formation_energy_eV_per_atom": -0.305, "energy_above_hull_meV_per_atom": 91, "cohesive_energy_eV_per_atom": 4.21, "band_gap_eV": 0.0, "states_at_fermi_level_per_eV_per_atom": 0.48, "unenhanced_sommerfeld_coefficient_mJ_per_K2_per_mol_of_atoms": 1.13, "density_g_per_cm3": 6.07, "volume_Å3_per_atom": 28.3, "magnetic_order": "antiferromagnetic", "kind_of_order_is_decided_in_this_method": true, "net_moment_μB_per_formula_unit": 0.0, "formation_energy_with_spin_orbit_eV_per_atom": -0.291, "band_gap_with_spin_orbit_eV": 0.0, "states_at_fermi_level_with_spin_orbit_per_eV_per_atom": 0.49, "dimensions_of_bonding": 3, "is_polar": false, "nearest_neighbours_Å": {"Y–Fe": 2.88, "Y–Bi": 3.25}, "neighbours": {"Y1": "2 Fe at 2.93 and 2.94 Å (63° apart), 2 Bi at 3.27 and 3.28 Å and 8 Y at 3.45 to 3.79 Å", "Y2": "2 Fe at 2.88 and 2.94 Å (63° apart), 3 Bi (1 at 3.25, 1 at 3.41 and 1 at 3.86 Å) and 8 Y at 3.45 to 3.79 Å", "Fe": "8 Y (2 at 2.88, 2 at 2.93 and 4 at 2.94 Å) and 2 Fe at 3.06 Å", "Bi": "10 Y (8 at 3.25 to 3.41 and 2 at 3.86 Å)"}, "lowest_mixture_of_other_formulas": [{"formula": "Y5Bi3", "space_group": "Pnma", "share_of_atoms": 0.41, "formation_energy_eV_per_atom": -0.866, "structure_is_from": "the Materials Project"}, {"formula": "Y", "share_of_atoms": 0.333}, {"formula": "Y6Fe13Bi", "space_group": "I4/mcm", "share_of_atoms": 0.256, "formation_energy_eV_per_atom": -0.16, "structure_is_by_analogy": true}], "energy_above_that_mixture_meV_per_atom": 91}, "structure": {"cell": {"a": 8.998, "b": 13.543, "c": 6.126, "beta": 114.5}, "sites": [["Y", "8f", 0.1092, 0.1722, 0.0697], ["Y", "8f", 0.222, 0.4276, 0.341], ["Fe", "4e", 0, 0.9995, 0.25], ["Bi", "4e", 0, 0.6254, 0.25]], "relaxed_in": "r²SCAN", "before_relaxation": {"source": "a calculated one from the Alexandria database", "space_group": "C2/c", "cell": {"a": 8.912, "b": 13.333, "c": 6.095, "beta": 112.06}, "sites": [["Y", "8f", 0.1061, 0.1625, 0.0609], ["Y", "8f", 0.2244, 0.4281, 0.3589], ["Fe", "4e", 0, 0.9995, 0.25], ["Bi", "4e", 0, 0.6285, 0.25]]}}, "notes_on_the_results": {"notes": ["The formation energy is relative to hcp Y (ferromagnetic in r²SCAN, unlike the real metal; the moments lower that metal by about 40 meV per Y atom), ferromagnetic bcc Fe and rhombohedral Bi."]}, "run_times": {"relaxation_and_ground_state": ["The learned potential PET-OMat, first guess at the structure, which DFT may not use (12 atoms): 10 s on 4 vCPUs (AMD EPYC).", "Our DFT code, r²SCAN single point (12 atoms, 36 k-points, spin-polarised): 19 s on 4 vCPUs (AMD EPYC).", "Our DFT code, r²SCAN single point, 16 runs: from 10 s (12 atoms, 175 k-points, light settings) to 2.1 min (24 atoms, 90 k-points, spin-polarised, light settings) on 16 vCPUs (AMD EPYC), summing to 15 min.", "Our DFT code, r²SCAN relaxation, 2 runs (spin-polarised): 74 s (12 atoms, 120 k-points, 7 steps) and 87 s (24 atoms, 72 k-points, 5 steps) on 16 vCPUs (AMD EPYC).", "Our DFT code, r²SCAN single point (12 atoms, 175 k-points, spin-polarised, light settings): 36 s on 16 vCPUs (AMD EPYC).", "Our DFT code, r²SCAN single point with band energies (24 atoms, 144 k-points, bands at 106 k-points, spin-polarised): 2.4 min on 16 vCPUs (AMD EPYC).", "Our DFT code, r²SCAN single point with density of states (24 atoms, 40 k-points, 320-point k-mesh for the density of states, spin-polarised): 70 s on 16 vCPUs (AMD EPYC).", "Our DFT code, r²SCAN+SOC single point with density of states (24 atoms, 40 k-points, 320-point k-mesh for the density of states): 6.0 min on 16 vCPUs (AMD EPYC).", "Together these used 7.5 vCPU-hours."]}}